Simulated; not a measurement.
{"series": "Al(hfac)I* (hfac is hexafluoroacetylacetonate, C5HO2F6), on the clean faces of conductors", "what_changes": "the face", "about": "These values are gathered from the members' own records, and the series may have further members that aren't given here. A pair of members is compared in the methods that have both. The methods disagree on it if two put it in opposite orders, each by more than any stated margin, and it's otherwise too close to tell if one is within that margin. Signs are counted likewise. A percentage is null where the mean size is within the margin. Agreement between methods doesn't show that they're right.", "quantities": [{"quantity": "the energy of Al(solid) + HI(g) + 2 H2O(g) + 5 CH4(g) + 6 HF(g) → Al(hfac)I* + 15 H2(g), in eV", "methods_and_checks": ["Plane-wave PAW DFT. rev-vdW-DF2 made the structures and vibrations, from starts that learned potentials proposed, and r²SCAN+rVV10, optB88-vdW and RPBE are single points on those structures. optB88-vdW is close kin to rev-vdW-DF2, so their agreement shows little, and RPBE has no dispersion, so it binds large fragments too weakly. A star marks what is adsorbed. Each fragment is alone in its cell on a clean face, where a film that grows is crowded and rough. Energies are electronic, with no zero-point energy unless they say so. Against 9 binding energies of H, O and small molecules on Ru, Rh and Ir, derived from measurements, the mean absolute error was 0.33 eV (29% of the mean size) in rev-vdW-DF2, 0.49 (43%) in r²SCAN+rVV10, 0.33 (29%) in optB88-vdW and 0.29 (25%) in RPBE. In rev-vdW-DF2, all of them were too strong. RPBE's error is mostly that of NH₃ and two alkanes, which it binds too weakly or not at all. In rev-vdW-DF2, 7 differences between them of over 0.2 eV (0.61 on average) were 25% off, and 100% had the right sign. So rev-vdW-DF2 missed our pass mark (0.2 eV and 25%, with differences under 50% off and 85% right in sign). Trends between faces are barely tested. No measured case had a halogen, a precursor or a large ligand, or was on Mo or a compound. In all 26 whole reactions that were checked against tabulated enthalpies (of metal halides, carbonyls and RuO₄), all four methods put the way from the gaseous precursor to the film too far uphill, by a mean 1.6 to 1.9 eV a molecule (47% to 57% of the mean size). Their spread doesn't show this error, and how it's shared among the steps is unknown."], "members": [{"member": "η₂-CuAl(001)", "rev-vdW-DF2": 4.22, "r²SCAN+rVV10": 4.64, "optB88-vdW": 3.49, "RPBE": 7.77}, {"member": "θ-CuAl₂(001)", "rev-vdW-DF2": 4.64, "r²SCAN+rVV10": 5.19, "optB88-vdW": 3.88, "RPBE": 8.15}, {"member": "θ-CuAl₂(101)", "rev-vdW-DF2": 5.24, "r²SCAN+rVV10": 5.69, "optB88-vdW": 4.56, "RPBE": 8.7}], "agreement": {"margin": 0.05, "all methods but RPBE": {"on_each_member's_sign": {"agree": 3, "disagree": 0}, "on_each_pair's_order": {"agree": 3, "disagree": 0}}, "all methods": {"on_each_member's_sign": {"agree": 3, "disagree": 0}, "on_each_pair's_order": {"agree": 3, "disagree": 0}}, "r²SCAN+rVV10 against rev-vdW-DF2": {"on_each_member's_sign": {"agree": 3, "disagree": 0}, "on_each_pair's_order": {"agree": 3, "disagree": 0}, "mean_difference": 0.473, "mean_absolute_difference_as_percent_of_the_mean_size": 10.1, "mean_absolute_difference_in_changes_between_members_as_percent_of_their_mean_size": 12.7}, "optB88-vdW against rev-vdW-DF2": {"on_each_member's_sign": {"agree": 3, "disagree": 0}, "on_each_pair's_order": {"agree": 3, "disagree": 0}, "mean_difference": -0.723, "mean_absolute_difference_as_percent_of_the_mean_size": 15.4, "mean_absolute_difference_in_changes_between_members_as_percent_of_their_mean_size": 7.8}, "RPBE against rev-vdW-DF2": {"on_each_member's_sign": {"agree": 3, "disagree": 0}, "on_each_pair's_order": {"agree": 3, "disagree": 0}, "mean_difference": 3.51, "mean_absolute_difference_as_percent_of_the_mean_size": 74.6, "mean_absolute_difference_in_changes_between_members_as_percent_of_their_mean_size": 8.8}}}]}